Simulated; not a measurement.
{"series": "The cleavage of C49 HfSi2", "what_changes": "the plane", "about": "These values are gathered from the members' own records, and the series may have further members that aren't given here. A pair of members is compared in the methods that have both. The methods disagree on it if two put it in opposite orders, each by more than any stated margin, and it's otherwise too close to tell if one is within that margin. Signs are counted likewise. A percentage is null where the mean size is within the margin. Agreement between methods doesn't show that they're right.", "quantities": [{"quantity": "the lowest relaxed work of separation, in J/m²", "methods_and_checks": ["The work of separation is the energy to part the crystal at a cut, per unit area, and so is the sum of the two new faces' energies. The rigid one moves the two sides apart with no atom relaxed, and the traction is its slope with the opening. r²SCAN relaxed a member in VASP 6.6.1 (a patched build), and any other functional is a single point on its structures, strained to its own lattice but for HSE06 and r²SCAN+rVV10. The main method missed its check against published measurements, most of them taken from abstracts or at second hand: Griffith's toughness was off by 64% (1.3 MPa√m) at the median of 12 measured planes of metallic crystals, and too low in 9, as plastic flow adds to the real one, and the order was right in 60% of the pairs whose measurements differ by over 30%. The plane of lowest toughness was one that is seen to cleave most readily in 36 of 47 crystals."], "members": [{"member": "(0 1 0)", "r2SCAN": 3.32, "PBEsol": 3.75, "RPBE": 2.85, "r2SCAN+rVV10": 3.8}, {"member": "(0 0 1)", "r2SCAN": 3.03, "PBEsol": 3.35, "RPBE": 2.55, "r2SCAN+rVV10": 3.49}, {"member": "(1 1 0)", "note": "From either of two starts, a single point for PBEsol's value kept under half the moments of the state that it repeats, so it may be another magnetic state's. From either of two starts, a single point for RPBE's value kept under half the moments of the state that it repeats, so it may be another magnetic state's. r²SCAN gave the host's atoms at the faces moments of up to 0.27 μB, though the crystal isn't a magnet. It tends to overstate metals' magnetism. The wider slab's relaxation reaches its held middle, whose bonds changed by up to 4.9% and whose forces reach 0.3 eV/Å. So a thicker slab may give a lower work. Atoms over 2 Å below the wider slab's faces moved by up to 3.0 Å, which in a metastable crystal may begin another phase. Part of the gain would then be the crystal's, and grow with the slab's thickness.", "r2SCAN": 3.63, "PBEsol": 4.07, "RPBE": 3.09, "r2SCAN+rVV10": 4.12}, {"member": "(1 0 0)", "note": "No wider cell was searched. From either of two starts, a single point for PBEsol's value kept under half the moments of the state that it repeats, so it may be another magnetic state's. From either of two starts, a single point for RPBE's value kept under half the moments of the state that it repeats, so it may be another magnetic state's. r²SCAN gave the host's atoms at the faces moments of up to 0.31 μB, though the crystal isn't a magnet. It tends to overstate metals' magnetism.", "r2SCAN": 3.85, "PBEsol": 4.24, "RPBE": 3.28, "r2SCAN+rVV10": 4.34}], "agreement": {"margin": 0.03, "all methods": {"on_each_member's_sign": {"agree": 4, "disagree": 0}, "on_each_pair's_order": {"agree": 6, "disagree": 0}}, "PBEsol against r2SCAN": {"on_each_member's_sign": {"agree": 4, "disagree": 0}, "on_each_pair's_order": {"agree": 6, "disagree": 0}, "mean_difference": 0.395, "mean_absolute_difference_as_percent_of_the_mean_size": 11.4, "mean_absolute_difference_in_changes_between_members_as_percent_of_their_mean_size": 14.4}, "RPBE against r2SCAN": {"on_each_member's_sign": {"agree": 4, "disagree": 0}, "on_each_pair's_order": {"agree": 6, "disagree": 0}, "mean_difference": -0.515, "mean_absolute_difference_as_percent_of_the_mean_size": 14.9, "mean_absolute_difference_in_changes_between_members_as_percent_of_their_mean_size": 13.0}, "r2SCAN+rVV10 against r2SCAN": {"on_each_member's_sign": {"agree": 4, "disagree": 0}, "on_each_pair's_order": {"agree": 6, "disagree": 0}, "mean_difference": 0.48, "mean_absolute_difference_as_percent_of_the_mean_size": 13.9, "mean_absolute_difference_in_changes_between_members_as_percent_of_their_mean_size": 3.6}}}, {"quantity": "the rigid work of separation, in J/m²", "methods_and_checks": ["The work of separation is the energy to part the crystal at a cut, per unit area, and so is the sum of the two new faces' energies. The rigid one moves the two sides apart with no atom relaxed, and the traction is its slope with the opening. r²SCAN relaxed a member in VASP 6.6.1 (a patched build), and any other functional is a single point on its structures, strained to its own lattice but for HSE06 and r²SCAN+rVV10. The main method missed its check against published measurements, most of them taken from abstracts or at second hand: Griffith's toughness was off by 64% (1.3 MPa√m) at the median of 12 measured planes of metallic crystals, and too low in 9, as plastic flow adds to the real one, and the order was right in 60% of the pairs whose measurements differ by over 30%. The plane of lowest toughness was one that is seen to cleave most readily in 36 of 47 crystals."], "members": [{"member": "(0 1 0)", "r2SCAN": 3.82, "PBEsol": 3.98, "RPBE": 3.26, "r2SCAN+rVV10": 4.28}, {"member": "(0 0 1)", "r2SCAN": 3.46, "PBEsol": 3.66, "RPBE": 2.92, "r2SCAN+rVV10": 3.91}, {"member": "(1 1 0)", "note": "From either of two starts, a single point for PBEsol's value kept under half the moments of the state that it repeats, so it may be another magnetic state's. From either of two starts, a single point for RPBE's value kept under half the moments of the state that it repeats, so it may be another magnetic state's. r²SCAN gave the host's atoms at the faces moments of up to 0.27 μB, though the crystal isn't a magnet. It tends to overstate metals' magnetism. The wider slab's relaxation reaches its held middle, whose bonds changed by up to 4.9% and whose forces reach 0.3 eV/Å. So a thicker slab may give a lower work. Atoms over 2 Å below the wider slab's faces moved by up to 3.0 Å, which in a metastable crystal may begin another phase. Part of the gain would then be the crystal's, and grow with the slab's thickness.", "r2SCAN": 4.18, "PBEsol": 4.4, "RPBE": 3.55, "r2SCAN+rVV10": 4.64}, {"member": "(1 0 0)", "note": "No wider cell was searched. From either of two starts, a single point for PBEsol's value kept under half the moments of the state that it repeats, so it may be another magnetic state's. From either of two starts, a single point for RPBE's value kept under half the moments of the state that it repeats, so it may be another magnetic state's. r²SCAN gave the host's atoms at the faces moments of up to 0.31 μB, though the crystal isn't a magnet. It tends to overstate metals' magnetism.", "r2SCAN": 4.42, "PBEsol": 4.65, "RPBE": 3.78, "r2SCAN+rVV10": 4.9}], "agreement": {"margin": 0.03, "all methods": {"on_each_member's_sign": {"agree": 4, "disagree": 0}, "on_each_pair's_order": {"agree": 6, "disagree": 0}}, "PBEsol against r2SCAN": {"on_each_member's_sign": {"agree": 4, "disagree": 0}, "on_each_pair's_order": {"agree": 6, "disagree": 0}, "mean_difference": 0.203, "mean_absolute_difference_as_percent_of_the_mean_size": 5.1, "mean_absolute_difference_in_changes_between_members_as_percent_of_their_mean_size": 7.1}, "RPBE against r2SCAN": {"on_each_member's_sign": {"agree": 4, "disagree": 0}, "on_each_pair's_order": {"agree": 6, "disagree": 0}, "mean_difference": -0.593, "mean_absolute_difference_as_percent_of_the_mean_size": 14.9, "mean_absolute_difference_in_changes_between_members_as_percent_of_their_mean_size": 11.4}, "r2SCAN+rVV10 against r2SCAN": {"on_each_member's_sign": {"agree": 4, "disagree": 0}, "on_each_pair's_order": {"agree": 6, "disagree": 0}, "mean_difference": 0.463, "mean_absolute_difference_as_percent_of_the_mean_size": 11.6, "mean_absolute_difference_in_changes_between_members_as_percent_of_their_mean_size": 2.8}}}, {"quantity": "the peak of the rigid traction, in GPa", "methods_and_checks": ["The work of separation is the energy to part the crystal at a cut, per unit area, and so is the sum of the two new faces' energies. The rigid one moves the two sides apart with no atom relaxed, and the traction is its slope with the opening. r²SCAN relaxed a member in VASP 6.6.1 (a patched build), and any other functional is a single point on its structures, strained to its own lattice but for HSE06 and r²SCAN+rVV10. The main method missed its check against published measurements, most of them taken from abstracts or at second hand: Griffith's toughness was off by 64% (1.3 MPa√m) at the median of 12 measured planes of metallic crystals, and too low in 9, as plastic flow adds to the real one, and the order was right in 60% of the pairs whose measurements differ by over 30%. The plane of lowest toughness was one that is seen to cleave most readily in 36 of 47 crystals."], "members": [{"member": "(0 1 0)", "r2SCAN": 28.8, "PBEsol": 29.3, "RPBE": 25.7, "r2SCAN+rVV10": 29.7}, {"member": "(0 0 1)", "r2SCAN": 31.4, "PBEsol": 31.2, "RPBE": 27.0, "r2SCAN+rVV10": 32.2}, {"member": "(1 1 0)", "note": "From either of two starts, a single point for PBEsol's value kept under half the moments of the state that it repeats, so it may be another magnetic state's. From either of two starts, a single point for RPBE's value kept under half the moments of the state that it repeats, so it may be another magnetic state's. r²SCAN gave the host's atoms at the faces moments of up to 0.27 μB, though the crystal isn't a magnet. It tends to overstate metals' magnetism. The wider slab's relaxation reaches its held middle, whose bonds changed by up to 4.9% and whose forces reach 0.3 eV/Å. So a thicker slab may give a lower work. Atoms over 2 Å below the wider slab's faces moved by up to 3.0 Å, which in a metastable crystal may begin another phase. Part of the gain would then be the crystal's, and grow with the slab's thickness.", "r2SCAN": 26.3, "PBEsol": 27.3, "RPBE": 23.3, "r2SCAN+rVV10": 27.2}, {"member": "(1 0 0)", "note": "No wider cell was searched. From either of two starts, a single point for PBEsol's value kept under half the moments of the state that it repeats, so it may be another magnetic state's. From either of two starts, a single point for RPBE's value kept under half the moments of the state that it repeats, so it may be another magnetic state's. r²SCAN gave the host's atoms at the faces moments of up to 0.31 μB, though the crystal isn't a magnet. It tends to overstate metals' magnetism.", "r2SCAN": 26.9, "PBEsol": 27.9, "RPBE": 23.8, "r2SCAN+rVV10": 27.8}], "agreement": {"margin": 0.3, "all methods": {"on_each_member's_sign": {"agree": 4, "disagree": 0}, "on_each_pair's_order": {"agree": 6, "disagree": 0}}, "PBEsol against r2SCAN": {"on_each_member's_sign": {"agree": 4, "disagree": 0}, "on_each_pair's_order": {"agree": 6, "disagree": 0}, "mean_difference": 0.575, "mean_absolute_difference_as_percent_of_the_mean_size": 2.4, "mean_absolute_difference_in_changes_between_members_as_percent_of_their_mean_size": 23.8}, "RPBE against r2SCAN": {"on_each_member's_sign": {"agree": 4, "disagree": 0}, "on_each_pair's_order": {"agree": 6, "disagree": 0}, "mean_difference": -3.4, "mean_absolute_difference_as_percent_of_the_mean_size": 12.0, "mean_absolute_difference_in_changes_between_members_as_percent_of_their_mean_size": 24.4}, "r2SCAN+rVV10 against r2SCAN": {"on_each_member's_sign": {"agree": 4, "disagree": 0}, "on_each_pair's_order": {"agree": 6, "disagree": 0}, "mean_difference": 0.875, "mean_absolute_difference_as_percent_of_the_mean_size": 3.1, "mean_absolute_difference_in_changes_between_members_as_percent_of_their_mean_size": 1.7}}}, {"quantity": "Griffith's toughness at its least, in MPa√m", "methods_and_checks": ["The work of separation is the energy to part the crystal at a cut, per unit area, and so is the sum of the two new faces' energies. The rigid one moves the two sides apart with no atom relaxed, and the traction is its slope with the opening. r²SCAN relaxed a member in VASP 6.6.1 (a patched build), and any other functional is a single point on its structures, strained to its own lattice but for HSE06 and r²SCAN+rVV10. The main method missed its check against published measurements, most of them taken from abstracts or at second hand: Griffith's toughness was off by 64% (1.3 MPa√m) at the median of 12 measured planes of metallic crystals, and too low in 9, as plastic flow adds to the real one, and the order was right in 60% of the pairs whose measurements differ by over 30%. The plane of lowest toughness was one that is seen to cleave most readily in 36 of 47 crystals."], "members": [{"member": "(0 1 0)", "r2SCAN": 0.84}, {"member": "(0 0 1)", "r2SCAN": 0.9}, {"member": "(1 1 0)", "note": "From either of two starts, a single point for PBEsol's value kept under half the moments of the state that it repeats, so it may be another magnetic state's. From either of two starts, a single point for RPBE's value kept under half the moments of the state that it repeats, so it may be another magnetic state's. r²SCAN gave the host's atoms at the faces moments of up to 0.27 μB, though the crystal isn't a magnet. It tends to overstate metals' magnetism. The wider slab's relaxation reaches its held middle, whose bonds changed by up to 4.9% and whose forces reach 0.3 eV/Å. So a thicker slab may give a lower work. Atoms over 2 Å below the wider slab's faces moved by up to 3.0 Å, which in a metastable crystal may begin another phase. Part of the gain would then be the crystal's, and grow with the slab's thickness.", "r2SCAN": 0.94}, {"member": "(1 0 0)", "note": "No wider cell was searched. From either of two starts, a single point for PBEsol's value kept under half the moments of the state that it repeats, so it may be another magnetic state's. From either of two starts, a single point for RPBE's value kept under half the moments of the state that it repeats, so it may be another magnetic state's. r²SCAN gave the host's atoms at the faces moments of up to 0.31 μB, though the crystal isn't a magnet. It tends to overstate metals' magnetism.", "r2SCAN": 0.97}]}]}